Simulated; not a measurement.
{"formula": "Gd2Si2O7", "space_group": "P-1", "property": "surface energy and band edges", "of": {"face": "(0 1 0)", "termination": "O (out of 3 O), with O at 0.63 Å, 2 O (out of 3 O) at 1.06 Å and Si at 1.38 Å beneath it as cut"}, "method": {"name": "r²SCAN on a slab, with HSE06 for the band edges that are marked so", "program": "dft", "known_error": "Magnets with a gap are untested, and on ten faces of other crystals ionisation energies were on average 0.8 eV too low in r²SCAN and 0.4 eV off in HSE06, and up to 1.7 and 1.1 too low."}, "notes": ["The slab was started in the crystal's magnetic order, and no other was tried at the face.", "The band edges are the crystal's own, and leave out the face's states in the gap.", "The moments are sizes, for each element's outermost atoms, however deep those lie. Each is within a sphere whose radius is about 0.4 of its atom's shortest bond, so a change in that bond at the face changes the value by that alone.", "The cut isn't flat, but goes round some atoms.", "The cut breaks 12.3 Gd–O (2.32 to 2.46 Å) bonds per nm², for the two new faces together.", "The slab's atoms weren't shaken in DFT, so any distortion that orders the orbitals at the face may have been missed. In our tests with a U on six faces whose ions have a choice of orbitals, shaking lowered two surface energies, by 12 and 23%.", "The slab is bare and stoichiometric. A learned potential (PET-OMat, with Tb for Gd) chose its cut and starting positions, from which r²SCAN relaxed it, with its middle held. A reconstruction may have been missed.", "The remaining notes are on the crystal's structure and ground state.", "The gap in r²SCAN is typically 20 to 30% too narrow, by our tests.", "r²SCAN can choose the wrong magnetic order, or give one to a crystal that really has none."], "caution": "Some of these results are doubtful; see the notes after them.", "values": {"surface_energy_J_per_m2": 0.91, "ionisation_energy_eV": 7.48, "electron_affinity_eV": 3.1, "ionisation_energy_hse06_eV": 8.3, "electron_affinity_hse06_eV": 1.89, "gap_at_face_eV": 3.84, "filled_surface_states_above_valence_top_eV": 0.33, "empty_surface_states_below_conduction_bottom_eV": 0.21, "tensile_surface_stress_averaged_over_directions_N_per_m": 1.6, "outer_atoms_move_out_from_slab_middle_A": {"O": -0.7}, "moment_within_spheres_of_topmost_atoms_μB": {"Gd": 6.8}, "their_moment_within_spheres_in_the_crystal_μB": {"Gd": 6.86}}, "structure": {"cell": {"a": 6.679, "b": 6.713, "c": 12.137, "alpha": 94.05, "beta": 90.74, "gamma": 91.53}, "sites": [["Gd", "2i", 0.0518, 0.3267, 0.1165], ["Gd", "2i", 0.118, 0.0873, 0.3598], ["Gd", "2i", 0.3317, 0.8254, 0.1068], ["Gd", "2i", 0.3659, 0.2313, 0.6312], ["Si", "2i", 0.1476, 0.6244, 0.3839], ["Si", "2i", 0.1528, 0.151, 0.8834], ["Si", "2i", 0.3754, 0.7308, 0.5955], ["Si", "2i", 0.4883, 0.67, 0.8248], ["O", "2i", 0.0007, 0.6667, 0.0819], ["O", "2i", 0.0025, 0.9904, 0.8149], ["O", "2i", 0.0328, 0.2322, 0.5721], ["O", "2i", 0.0773, 0.419, 0.3164], ["O", "2i", 0.2276, 0.91, 0.6215], ["O", "2i", 0.2329, 0.0869, 0.0016], ["O", "2i", 0.2894, 0.7759, 0.3157], ["O", "2i", 0.2888, 0.5757, 0.493], ["O", "2i", 0.3028, 0.7101, 0.9059], ["O", "2i", 0.3431, 0.2142, 0.8127], ["O", "2i", 0.3588, 0.4867, 0.1277], ["O", "2i", 0.3784, 0.1376, 0.2093], ["O", "2i", 0.3991, 0.5801, 0.6968], ["O", "2i", 0.4168, 0.173, 0.4453]], "relaxed_in": "r²SCAN", "starting_structure": "a measured one from the Crystallography Open Database", "slab": {"atoms": 132, "thickness_A": 20.1, "surface_cell": {"a": 6.68, "b": 12.14, "gamma": 89.3}}}, "ground_state": {"method": "r²SCAN", "program": "dft", "energy_above_hull_meV_per_atom": 0, "magnetic_order": "ferrimagnetic", "kind_of_order_is_decided_in_this_method": false}, "notes_on_the_results": {"notes": ["Relaxing moves O atoms by up to 1.2 Å, so the values are of a face that has rearranged, and may no longer end as it was cut.", "The remaining notes are on the crystal's structure and ground state.", "The magnetic order is undecided, since the lowest states are too close to rank with confidence. Its opposed Gd moments are equal, as in an antiferromagnet, and it counts as ferrimagnetic only because no symmetry relates their sites."]}, "run_times": {"this_property": ["The learned potential PET-OMat, first guess at the structure, which DFT may not use (44 atoms): 21 s on 4 vCPUs (AMD EPYC).", "The learned potential PET-OMat, screening and relaxations of candidate slabs, 4 runs: from 3.9 min (at most 96 atoms, 1 face) to 16 min (at most 200 atoms, 6 faces) on 16 vCPUs, summing to 40 min.", "r²SCAN relaxation in a fixed cell, 10 runs (spin-polarised, cell with vacuum): from 47 s (44 atoms, 9 k-points, 7 steps) to 5.5 min (132 atoms, 6 k-points, 7 steps) on 16 vCPUs (AMD EPYC), summing to 26 min.", "r²SCAN single point, 3 runs (spin-polarised): from 64 s (44 atoms, 24 k-points) to 2.2 min (88 atoms, 6 k-points, cell with vacuum) on 4 vCPUs, summing to 5.0 min.", "r²SCAN single point, 15 runs (spin-polarised): from 20 s (44 atoms, 4 k-points, cell with vacuum) to 2.0 min (132 atoms, 6 k-points, cell with vacuum) on 16 vCPUs (AMD EPYC), summing to 15 min.", "r²SCAN single point (88 atoms, 9 k-points, spin-polarised, cell with vacuum): 6 s on one H100 GPU.", "r²SCAN single point with band energies, 6 runs (spin-polarised): from 15 s (44 atoms, 18 k-points, bands at 1 k-point) to 4.4 min (132 atoms, 6 k-points, bands at 17 k-points, cell with vacuum) on 16 vCPUs (AMD EPYC), summing to 18 min.", "r²SCAN single point with band energies (44 atoms, 12 k-points, bands at 1 k-point, spin-polarised): 34 s on 4 vCPUs (AMD EPYC 9R45).", "HSE06 single point with band energies (44 atoms, 12 k-points, bands at 2 k-points, spin-polarised): 57 s on 32 vCPUs (AMD EPYC).", "HSE06 single point, 3 runs (88 atoms, 2 k-points, spin-polarised, cell with vacuum): 23 to 38 min each on 32 vCPUs (AMD EPYC), summing to 87 min.", "HSE06 single point, 2 runs (44 atoms, 4 k-points, spin-polarised, cell with vacuum): 23 to 24 min each on 16 vCPUs (AMD EPYC).", "Together these used 86 vCPU-hours and 6 s of an H100.", "These runs were for 5 cuts of its faces together."]}}